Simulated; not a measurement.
{"formula": "Yb2Te5O13", "space_group": "P-1", "property": "Bader charges", "method": {"name": "r²SCAN+rVV10, with Bader's analysis of the density", "program": "our DFT code", "known_error": "In our tests on over 100 crystals, our DFT code's and VASP's mean charges of an element differed by 0.01 e in the median, and by about 0.3 e at most, in perchlorates, where our DFT code's match a calculation with all the electrons."}, "notes": ["A Bader charge is not an oxidation state: in a salt it's usually smaller, and in an alloy it also counts how the atoms share the space.", "Our own script averages the atoms' charges, and gives any maximum of the density on a bond between two like atoms of a non-metal or metalloid to those atoms.", "The values leave out spin–orbit coupling.", "The remaining notes are on the crystal's structure and ground state.", "r²SCAN binds trivalent Yb too weakly, by about 0.6 eV for each Yb atom beyond its usual error, and divalent YbCl₂ by 0.4, in our tests against measurement. It also puts Yb's filled 4f levels too high, which narrows the gap of a compound of divalent Yb or closes it.", "Beside the open 4f shell of trivalent Ce, Eu or Yb, the gap in r²SCAN+rVV10 usually opens at the 4f levels, and was 4 to 8 times too narrow in our tests on five oxides.", "r²SCAN+rVV10 can choose the wrong magnetic order, or give one to a crystal that really has none."], "caution": "Some of these results are doubtful; see the notes after them.", "values": {"mean_charges_e": null}, "structure": {"cell": {"a": 6.854, "b": 8.581, "c": 10.42, "alpha": 88.43, "beta": 86.63, "gamma": 74.73}, "sites": [["Yb", "2i", 0.0005, 0.2603, 0.2614], ["Yb", "2i", 0.4486, 0.4709, 0.3195], ["Te", "2i", 0.1271, 0.3494, 0.6047], ["Te", "2i", 0.1573, 0.804, 0.1348], ["Te", "2i", 0.2728, 0.396, 0.9811], ["Te", "2i", 0.2912, 0.8804, 0.4706], ["Te", "2i", 0.4362, 0.905, 0.8027], ["O", "2i", 0.0426, 0.3515, 0.0648], ["O", "2i", 0.0578, 0.8215, 0.5362], ["O", "2i", 0.0626, 0.2696, 0.7802], ["O", "2i", 0.0624, 0.0162, 0.1915], ["O", "2i", 0.1272, 0.4924, 0.3981], ["O", "2i", 0.2337, 0.4995, 0.6845], ["O", "2i", 0.3137, 0.7351, 0.7905], ["O", "2i", 0.3275, 0.2241, 0.2782], ["O", "2i", 0.3367, 0.7391, 0.2678], ["O", "2i", 0.3369, 0.5132, 0.1154], ["O", "2i", 0.3448, 0.9847, 0.6228], ["O", "2i", 0.4588, 0.1921, 0.0171], ["O", "2i", 0.4676, 0.6724, 0.4981]], "relaxed_in": "r²SCAN+rVV10", "starting_structure": "a measured one from the Crystallography Open Database"}, "ground_state": {"method": "r²SCAN+rVV10", "program": "our DFT code", "energy_above_hull_meV_per_atom": 1, "magnetic_order": "antiferromagnetic", "kind_of_order_is_decided_in_this_method": false}, "notes_on_the_results": {"notes": ["A run for this analysis departs from the ground state's: a moment differs by 1.86 μB. So one of the two isn't converged, or they are in different states. For that reason its figures, which follow, don't count as the crystal's values.", "Bader charges, in e, as each element's mean: Yb +2.24, Te +2.41 and O −1.27.", "The atoms' regions have mean volumes, in Å³, of: Yb 12.0, Te 17.5 and O 14.1.", "The remaining notes are on the crystal's structure and ground state.", "One compound that might be among its lowest competing phases, Yb₃Te₄O₁₁ (structure by analogy, space group P-1, with 36 atoms in its primitive cell), went uncalculated, so the energy above the hull may be too low.", "The magnetic order is undecided, since the lowest states are too close to rank with confidence.", "The ground state's band edges weren't searched for again with spin–orbit coupling, so its gap with that may be too wide."]}, "run_times": {"this_property": ["Our DFT code, r²SCAN+rVV10 single point with Bader charges, with its SCF unconverged (40 atoms, 72 k-points, spin-polarised): 22 min on 16 vCPUs (AMD EPYC).", "Our DFT code, r²SCAN+rVV10 single point with Bader charges (40 atoms, 72 k-points, spin-polarised): 32 min on 32 vCPUs (AMD EPYC).", "Together these used 23 vCPU-hours."]}}